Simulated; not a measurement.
{"formula": "Tl2Co3Cl8", "space_group": "C2/m", "property": "magnetic ground state among collinear orders", "method": {"name": "r²SCAN+U+rVV10 (U = 2.3 eV on Co)", "program": "dft", "known_error": "On oxides and halides with a U in our tests, it told rightly whether a magnet has a net moment or is an antiferromagnet in 158 of 184, missed measured ordered moments by 0.3 μB on average, and gave an order to 10 of 11 that really have none. Its competing phases and elements may have used any of our builds. Put on one zero, their energies agreed within 0.13 meV per atom in nine of ten, but about one magnetic run in fifty ended in another state."}, "notes": ["The moments are spins alone, and a site's is that within a sphere whose radius is about 0.4 of its atom's shortest bond.", "A label such as Co1 counts that element's sites, in the structure's order.", "The values with spin–orbit coupling rest on a further run, with no atom moved and the spins started along c. All the others leave it out.", "In our tests on five chlorides and bromides, the gap in r²SCAN with a U was up to 1.5 eV too narrow."], "caution": "Some of these results are doubtful; see the notes after them.", "values": {"magnetic_order": "antiferromagnetic", "kind_of_order_is_decided_in_this_method": true, "net_moment_μB_per_formula_unit": 0.0, "site_moments_μB": {"Co1": [2.66, -2.66], "Co2": [2.67, -2.67], "Cl1": [0.09, -0.09], "Cl2": [0.07, -0.07], "Cl3": [0.07, -0.07]}, "with_spin_orbit": {"sizes_of_spin_moments_μB": {"Co": 2.67}}, "without_it_on_the_same_k_points": {"sizes_of_spin_moments_μB": {"Co": 2.67}}, "list_of_orders": [{"order": "the ground state's order (spins opposed in none of the Co2–Co2 pairs at 3.56 Å, none of the Co1–Co2 pairs at 3.66 Å, none of the Co2–Co2 pairs at 3.71 Å and all of the Co1–Co2 pairs at 7.55 Å)", "energy_meV_per_magnetic_atom": -0.5}, {"order": "spins opposed in all of the Co2–Co2 pairs at 3.56 Å, none of the Co1–Co2 pairs at 3.66 Å, none of the Co2–Co2 pairs at 3.71 Å and half of the Co1–Co2 pairs at 7.55 Å", "energy_meV_per_magnetic_atom": -0.5}, {"order": "parallel spins", "energy_meV_per_magnetic_atom": 0}]}, "structure": {"cell": {"a": 15.127, "b": 7.265, "c": 6.306, "beta": 106.16}, "sites": [["Tl", "4i", 0.2654, 0, 0.8337], ["Co", "2a", 0, 0, 0], ["Co", "4h", 0, 0.2551, 0.5], ["Cl", "4i", 0.0941, 0, 0.3961], ["Cl", "4i", 0.3987, 0, 0.5499], ["Cl", "8j", 0.0892, 0.2359, 0.8852]], "relaxed_in": "r²SCAN+U+rVV10 (U = 2.3 eV on Co)", "starting_structure": "a calculated one from the Alexandria database"}, "ground_state": {"method": "r²SCAN+U+rVV10", "program": "dft", "energy_above_hull_meV_per_atom": 47}, "notes_on_the_results": {"notes": ["By their coarse meshes of k-points, the list's energies can be several meV off.", "Spins are parallel out to 7.31 Å, and opposed in all of the Co1–Co2 pairs at 7.55 Å and in all of the Co2–Co2 pairs at 7.56 Å. The spins form alternating (100) layers, 7.3 Å apart.", "This is the lowest state found from 14 collinear starts. The list's distances and energies, per Co, are from rougher runs with fewer k-points, on the structure relaxed from parallel spins. With the full k-points, and relaxed only where that promised a gain, this state lies 0.5 meV per Co below parallel spins. Relaxing this order promised next to no gain, so its structure is the one to which the parallel start relaxed. The list leaves out further states, from +1.0 up.", "The electrons with a U may settle in several states, and this is the lowest that a search found in this cell."]}}